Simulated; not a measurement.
{"series": "A free film of ZrO2 with faces that come from the fluorite cube's {100}, 6 layers of cations thick, at +3% biaxial strain, bare", "what_changes": "the phase and its face", "about": "These values are gathered from the members' own records, and the series may have further members that aren't given here. A pair of members is compared in the methods that have both. The methods disagree on it if two put it in opposite orders, each by more than any stated margin, and it's otherwise too close to tell if one is within that margin. Signs are counted likewise. A percentage is null where the mean size is within the margin. Agreement between methods doesn't show that they're right.", "quantities": [{"quantity": "the mean surface energy of its two faces, in J/m²", "methods_and_checks": ["Single points, in VASP unless another code is named, on r²SCAN+rVV10 structures that the learned potential PET-MAD searched, at 0 K with static nuclei. One-shot HSE06 is HSE06's energy and levels on r²SCAN+rVV10's orbitals, without self-consistency. r²SCAN+rVV10's bare surface energies, as means over Wulff shapes, against 17 measured on oxides, nearly all by calorimetry on powders: 28% off on average (our mark is 25%), and 7 are too large in size; the changes between them are 79% off (mark 50%), and 37 of 49 go the right way. This missed our marks. The measurements disagree too: monoclinic ZrO2 has 3.45 J/m² by its heat of solution (Radha et al., 2009), and 1.93 by that of adsorbing water (Drazin and Castro, 2015). r²SCAN+rVV10's shifts of the outer atoms, against 18 from diffraction on TiO2, Al2O3, MgO and ZnO: 64% off on average (our mark is 40%), and 12 are too large in size; 16 of 18 have the right sign. This missed our marks. A search with twice the effort, from another seed, found a lower form, by over 0.02 J/m², in 0 of 40 bare films that keep their phase. The largest gain was 0.00 J/m², or 0% of their mean surface energy. The records give the forms so found, but a film with no such start may have missed as much."], "members": [{"member": "antipolar orthorhombic (Pbca), (001)", "note": "A film that we count as having left this phase is 0.20 J/m² lower in r²SCAN+rVV10. Any faces with which it leaves its phase are passed over, so its faces needn't be those that it has at other thicknesses. It was cut through a plane of cations, which left at least one face grooved or stepped, with its outer plane only partly filled. Its layers here are equal groups of cations in order of their heights as cut, and one may span two planes.", "r²SCAN+rVV10": 1.825, "r²SCAN": 1.578, "PBEsol": 1.439, "LDA": 1.66, "one-shot HSE06": 1.442}, {"member": "antipolar orthorhombic (Pbca), (010)", "note": "A film that we count as having left this phase is 0.18 J/m² lower in r²SCAN+rVV10. Any faces with which it leaves its phase are passed over, so its faces needn't be those that it has at other thicknesses.", "r²SCAN+rVV10": 1.66, "r²SCAN": 1.394, "PBEsol": 1.258, "LDA": 1.502, "one-shot HSE06": 1.183}, {"member": "antipolar orthorhombic (Pbca), (100)", "note": "A film that we count as having left this phase is 0.19 J/m² lower in r²SCAN+rVV10. Any faces with which it leaves its phase are passed over, so its faces needn't be those that it has at other thicknesses.", "r²SCAN+rVV10": 1.919, "r²SCAN": 1.688, "PBEsol": 1.533, "LDA": 1.739, "one-shot HSE06": 1.556, "HSE06": 1.553}, {"member": "monoclinic (P2₁/c), (001)", "r²SCAN+rVV10": 1.848, "r²SCAN": 1.593, "PBEsol": 1.53, "LDA": 1.805, "one-shot HSE06": 1.43, "HSE06": 1.432}, {"member": "monoclinic (P2₁/c), (010)", "r²SCAN+rVV10": 1.772, "r²SCAN": 1.569, "PBEsol": 1.51, "LDA": 1.775, "one-shot HSE06": 1.519, "HSE06": 1.518}, {"member": "monoclinic (P2₁/c), (100)", "r²SCAN+rVV10": 1.828, "r²SCAN": 1.618, "PBEsol": 1.489, "LDA": 1.698, "one-shot HSE06": 1.513, "HSE06": 1.511}, {"member": "non-polar orthorhombic (Pbcn), (100)", "note": "A film that we count as having left this phase is 0.30 J/m² lower in r²SCAN+rVV10. ZrO2's free Pbcn crystal isn't quite a minimum in r²SCAN+rVV10. Any faces with which it leaves its phase are passed over, so its faces needn't be those that it has at other thicknesses.", "r²SCAN+rVV10": 1.993, "r²SCAN": 1.781, "PBEsol": 1.611, "LDA": 1.806, "one-shot HSE06": 1.641, "HSE06": 1.638}, {"member": "polar orthorhombic (Pca2₁), (001)", "note": "It has left its phase, as it was cut, and its middle fits the monoclinic (P2₁/c) crystal."}, {"member": "polar orthorhombic (Pca2₁), (010)", "note": "A film that we count as having left this phase is 0.32 J/m² lower in r²SCAN+rVV10. Any faces with which it leaves its phase are passed over, so its faces needn't be those that it has at other thicknesses.", "r²SCAN+rVV10": 1.933, "r²SCAN": 1.72, "PBEsol": 1.554, "LDA": 1.751, "one-shot HSE06": 1.616, "HSE06": 1.612}, {"member": "polar orthorhombic (Pca2₁), (100)", "note": "A film that we count as having left this phase is 0.43 J/m² lower in r²SCAN+rVV10. Any faces with which it leaves its phase are passed over, so its faces needn't be those that it has at other thicknesses.", "r²SCAN+rVV10": 1.899, "r²SCAN": 1.639, "PBEsol": 1.525, "LDA": 1.777, "one-shot HSE06": 1.455, "HSE06": 1.455}, {"member": "tetragonal (P4₂/nmc), (001)", "note": "It keeps its phase only while its symmetry is held.", "r²SCAN+rVV10": 1.624, "r²SCAN": 1.377, "PBEsol": 1.334, "LDA": 1.609, "one-shot HSE06": 1.252, "HSE06": 1.256}, {"member": "tetragonal (P4₂/nmc), (110)", "note": "It keeps its phase only while its symmetry is held.", "r²SCAN+rVV10": 2.309, "r²SCAN": 2.069, "PBEsol": 1.995, "LDA": 2.288, "one-shot HSE06": 1.988, "HSE06": 1.984, "PBEsol in Quantum ESPRESSO": 2.013}], "agreement": {"margin": 0.02, "all methods": {"on_each_member's_sign": {"agree": 11, "disagree": 0}, "on_each_pair's_order": {"agree": 36, "disagree": 14, "too_close_to_tell": 5}}, "r²SCAN against r²SCAN+rVV10": {"on_each_member's_sign": {"agree": 11, "disagree": 0}, "on_each_pair's_order": {"agree": 48, "disagree": 0, "too_close_to_tell": 7}, "mean_difference": -0.235, "mean_absolute_difference_as_percent_of_the_mean_size": 12.5, "mean_absolute_difference_in_changes_between_members_as_percent_of_their_mean_size": 13.2}, "PBEsol against r²SCAN+rVV10": {"on_each_member's_sign": {"agree": 11, "disagree": 0}, "on_each_pair's_order": {"agree": 44, "disagree": 3, "too_close_to_tell": 8}, "mean_difference": -0.348, "mean_absolute_difference_as_percent_of_the_mean_size": 18.6, "mean_absolute_difference_in_changes_between_members_as_percent_of_their_mean_size": 26.7}, "LDA against r²SCAN+rVV10": {"on_each_member's_sign": {"agree": 11, "disagree": 0}, "on_each_pair's_order": {"agree": 40, "disagree": 9, "too_close_to_tell": 6}, "mean_difference": -0.109, "mean_absolute_difference_as_percent_of_the_mean_size": 5.9, "mean_absolute_difference_in_changes_between_members_as_percent_of_their_mean_size": 43.2}, "one-shot HSE06 against r²SCAN+rVV10": {"on_each_member's_sign": {"agree": 11, "disagree": 0}, "on_each_pair's_order": {"agree": 43, "disagree": 5, "too_close_to_tell": 7}, "mean_difference": -0.365, "mean_absolute_difference_as_percent_of_the_mean_size": 19.5, "mean_absolute_difference_in_changes_between_members_as_percent_of_their_mean_size": 37.9}, "HSE06 against r²SCAN+rVV10": {"on_each_member's_sign": {"agree": 9, "disagree": 0}, "on_each_pair's_order": {"agree": 29, "disagree": 3, "too_close_to_tell": 4}, "mean_difference": -0.352, "mean_absolute_difference_as_percent_of_the_mean_size": 18.5, "mean_absolute_difference_in_changes_between_members_as_percent_of_their_mean_size": 32.4}}}, {"quantity": "the film's energy over the compound's usual crystal, in meV per cation", "methods_and_checks": ["Single points, in VASP unless another code is named, on r²SCAN+rVV10 structures that the learned potential PET-MAD searched, at 0 K with static nuclei. One-shot HSE06 is HSE06's energy and levels on r²SCAN+rVV10's orbitals, without self-consistency. r²SCAN+rVV10's bare surface energies, as means over Wulff shapes, against 17 measured on oxides, nearly all by calorimetry on powders: 28% off on average (our mark is 25%), and 7 are too large in size; the changes between them are 79% off (mark 50%), and 37 of 49 go the right way. This missed our marks. The measurements disagree too: monoclinic ZrO2 has 3.45 J/m² by its heat of solution (Radha et al., 2009), and 1.93 by that of adsorbing water (Drazin and Castro, 2015). r²SCAN+rVV10's shifts of the outer atoms, against 18 from diffraction on TiO2, Al2O3, MgO and ZnO: 64% off on average (our mark is 40%), and 12 are too large in size; 16 of 18 have the right sign. This missed our marks. A search with twice the effort, from another seed, found a lower form, by over 0.02 J/m², in 0 of 40 bare films that keep their phase. The largest gain was 0.00 J/m², or 0% of their mean surface energy. The records give the forms so found, but a film with no such start may have missed as much."], "members": [{"member": "antipolar orthorhombic (Pbca), (001)", "note": "A film that we count as having left this phase is 0.20 J/m² lower in r²SCAN+rVV10. Any faces with which it leaves its phase are passed over, so its faces needn't be those that it has at other thicknesses. It was cut through a plane of cations, which left at least one face grooved or stepped, with its outer plane only partly filled. Its layers here are equal groups of cations in order of their heights as cut, and one may span two planes.", "r²SCAN+rVV10": 641.1, "r²SCAN": 576.3, "PBEsol": 556.9, "LDA": 646.5, "one-shot HSE06": 573.8}, {"member": "antipolar orthorhombic (Pbca), (010)", "note": "A film that we count as having left this phase is 0.18 J/m² lower in r²SCAN+rVV10. Any faces with which it leaves its phase are passed over, so its faces needn't be those that it has at other thicknesses.", "r²SCAN+rVV10": 565.0, "r²SCAN": 496.4, "PBEsol": 479.7, "LDA": 570.6, "one-shot HSE06": 469.2}, {"member": "antipolar orthorhombic (Pbca), (100)", "note": "A film that we count as having left this phase is 0.19 J/m² lower in r²SCAN+rVV10. Any faces with which it leaves its phase are passed over, so its faces needn't be those that it has at other thicknesses.", "r²SCAN+rVV10": 661.4, "r²SCAN": 602.4, "PBEsol": 576.3, "LDA": 658.1, "one-shot HSE06": 600.1, "HSE06": 599.6}, {"member": "monoclinic (P2₁/c), (001)", "r²SCAN+rVV10": 625.1, "r²SCAN": 540.1, "PBEsol": 537.8, "LDA": 654.7, "one-shot HSE06": 511.6, "HSE06": 511.2}, {"member": "monoclinic (P2₁/c), (010)", "r²SCAN+rVV10": 568.9, "r²SCAN": 498.2, "PBEsol": 500.7, "LDA": 607.2, "one-shot HSE06": 493.3, "HSE06": 492.9}, {"member": "monoclinic (P2₁/c), (100)", "r²SCAN+rVV10": 629.6, "r²SCAN": 554.5, "PBEsol": 532.1, "LDA": 632.1, "one-shot HSE06": 541.5, "HSE06": 540.6}, {"member": "non-polar orthorhombic (Pbcn), (100)", "note": "A film that we count as having left this phase is 0.30 J/m² lower in r²SCAN+rVV10. ZrO2's free Pbcn crystal isn't quite a minimum in r²SCAN+rVV10. Any faces with which it leaves its phase are passed over, so its faces needn't be those that it has at other thicknesses.", "r²SCAN+rVV10": 799.3, "r²SCAN": 703.3, "PBEsol": 693.1, "LDA": 814.3, "one-shot HSE06": 636.7, "HSE06": 639.8}, {"member": "polar orthorhombic (Pca2₁), (001)", "note": "It has left its phase, as it was cut, and its middle fits the monoclinic (P2₁/c) crystal.", "r²SCAN+rVV10": 574.4, "r²SCAN": 505.2, "PBEsol": 475.7, "LDA": 554.6, "one-shot HSE06": 481.9, "HSE06": 481.1}, {"member": "polar orthorhombic (Pca2₁), (010)", "note": "A film that we count as having left this phase is 0.32 J/m² lower in r²SCAN+rVV10. Any faces with which it leaves its phase are passed over, so its faces needn't be those that it has at other thicknesses.", "r²SCAN+rVV10": 673.1, "r²SCAN": 612.4, "PBEsol": 588.1, "LDA": 672.0, "one-shot HSE06": 609.1, "HSE06": 608.4}, {"member": "polar orthorhombic (Pca2₁), (100)", "note": "A film that we count as having left this phase is 0.43 J/m² lower in r²SCAN+rVV10. Any faces with which it leaves its phase are passed over, so its faces needn't be those that it has at other thicknesses.", "r²SCAN+rVV10": 655.8, "r²SCAN": 585.6, "PBEsol": 576.6, "LDA": 674.2, "one-shot HSE06": 567.8, "HSE06": 567.3}, {"member": "tetragonal (P4₂/nmc), (001)", "note": "It keeps its phase only while its symmetry is held.", "r²SCAN+rVV10": 629.2, "r²SCAN": 563.6, "PBEsol": 577.4, "LDA": 683.1, "one-shot HSE06": 574.2, "HSE06": 573.6}, {"member": "tetragonal (P4₂/nmc), (110)", "note": "It keeps its phase only while its symmetry is held.", "r²SCAN+rVV10": 806.3, "r²SCAN": 739.5, "PBEsol": 744.5, "LDA": 853.7, "one-shot HSE06": 753.2, "HSE06": 752.1}], "agreement": {"margin": 3.0, "all methods": {"on_each_member's_sign": {"agree": 12, "disagree": 0}, "on_each_pair's_order": {"agree": 53, "disagree": 10, "too_close_to_tell": 3}}, "r²SCAN against r²SCAN+rVV10": {"on_each_member's_sign": {"agree": 12, "disagree": 0}, "on_each_pair's_order": {"agree": 64, "disagree": 0, "too_close_to_tell": 2}, "mean_difference": -71.0, "mean_absolute_difference_as_percent_of_the_mean_size": 10.9, "mean_absolute_difference_in_changes_between_members_as_percent_of_their_mean_size": 12.9}, "PBEsol against r²SCAN+rVV10": {"on_each_member's_sign": {"agree": 12, "disagree": 0}, "on_each_pair's_order": {"agree": 58, "disagree": 4, "too_close_to_tell": 4}, "mean_difference": -82.5, "mean_absolute_difference_as_percent_of_the_mean_size": 12.6, "mean_absolute_difference_in_changes_between_members_as_percent_of_their_mean_size": 20.7}, "LDA against r²SCAN+rVV10": {"on_each_member's_sign": {"agree": 12, "disagree": 0}, "on_each_pair's_order": {"agree": 55, "disagree": 9, "too_close_to_tell": 2}, "mean_difference": 16.0, "mean_absolute_difference_as_percent_of_the_mean_size": 3.1, "mean_absolute_difference_in_changes_between_members_as_percent_of_their_mean_size": 30.3}, "one-shot HSE06 against r²SCAN+rVV10": {"on_each_member's_sign": {"agree": 12, "disagree": 0}, "on_each_pair's_order": {"agree": 61, "disagree": 3, "too_close_to_tell": 2}, "mean_difference": -84.7, "mean_absolute_difference_as_percent_of_the_mean_size": 13.0, "mean_absolute_difference_in_changes_between_members_as_percent_of_their_mean_size": 38.5}, "HSE06 against r²SCAN+rVV10": {"on_each_member's_sign": {"agree": 10, "disagree": 0}, "on_each_pair's_order": {"agree": 42, "disagree": 2, "too_close_to_tell": 1}, "mean_difference": -85.7, "mean_absolute_difference_as_percent_of_the_mean_size": 12.9, "mean_absolute_difference_in_changes_between_members_as_percent_of_their_mean_size": 39.2}}}, {"quantity": "the film's gap, in eV", "methods_and_checks": ["Single points, in VASP unless another code is named, on r²SCAN+rVV10 structures that the learned potential PET-MAD searched, at 0 K with static nuclei. One-shot HSE06 is HSE06's energy and levels on r²SCAN+rVV10's orbitals, without self-consistency. The crystals' ionisation energies in HSE06, one-shot or self-consistent, against 9 from photoemission on oxides and GaN: 7% off on average (our mark is 10%), and 3 are too large in size; the changes between them are 71% off (mark 50%), and 24 of 27 go the right way. This missed our marks. A search with twice the effort, from another seed, found a lower form, by over 0.02 J/m², in 0 of 40 bare films that keep their phase. The largest gain was 0.00 J/m², or 0% of their mean surface energy. The records give the forms so found, but a film with no such start may have missed as much. One-shot gaps are wider than self-consistent ones by 10% in TiO2, 32% in CeO2, and within 5% of them in our other compounds that had both."], "members": [{"member": "antipolar orthorhombic (Pbca), (001)", "note": "A film that we count as having left this phase is 0.20 J/m² lower in r²SCAN+rVV10. Any faces with which it leaves its phase are passed over, so its faces needn't be those that it has at other thicknesses. It was cut through a plane of cations, which left at least one face grooved or stepped, with its outer plane only partly filled. Its layers here are equal groups of cations in order of their heights as cut, and one may span two planes.", "r²SCAN+rVV10": 3.68, "one-shot HSE06": 4.86}, {"member": "antipolar orthorhombic (Pbca), (010)", "note": "A film that we count as having left this phase is 0.18 J/m² lower in r²SCAN+rVV10. Any faces with which it leaves its phase are passed over, so its faces needn't be those that it has at other thicknesses.", "r²SCAN+rVV10": 4.15, "one-shot HSE06": 5.37}, {"member": "antipolar orthorhombic (Pbca), (100)", "note": "A film that we count as having left this phase is 0.19 J/m² lower in r²SCAN+rVV10. Any faces with which it leaves its phase are passed over, so its faces needn't be those that it has at other thicknesses.", "r²SCAN+rVV10": 3.78, "one-shot HSE06": 4.97, "HSE06": 4.83}, {"member": "monoclinic (P2₁/c), (001)", "r²SCAN+rVV10": 3.99, "one-shot HSE06": 5.21, "HSE06": 5.08}, {"member": "monoclinic (P2₁/c), (010)", "r²SCAN+rVV10": 3.83, "one-shot HSE06": 5.05, "HSE06": 4.93}, {"member": "monoclinic (P2₁/c), (100)", "r²SCAN+rVV10": 3.87, "one-shot HSE06": 5.03, "HSE06": 4.91}, {"member": "non-polar orthorhombic (Pbcn), (100)", "note": "A film that we count as having left this phase is 0.30 J/m² lower in r²SCAN+rVV10. ZrO2's free Pbcn crystal isn't quite a minimum in r²SCAN+rVV10. Any faces with which it leaves its phase are passed over, so its faces needn't be those that it has at other thicknesses.", "r²SCAN+rVV10": 4.56, "one-shot HSE06": 5.77, "HSE06": 5.66}, {"member": "polar orthorhombic (Pca2₁), (001)", "note": "It has left its phase, as it was cut, and its middle fits the monoclinic (P2₁/c) crystal.", "r²SCAN+rVV10": 3.95, "one-shot HSE06": 5.11, "HSE06": 4.99}, {"member": "polar orthorhombic (Pca2₁), (010)", "note": "A film that we count as having left this phase is 0.32 J/m² lower in r²SCAN+rVV10. Any faces with which it leaves its phase are passed over, so its faces needn't be those that it has at other thicknesses.", "r²SCAN+rVV10": 3.84, "one-shot HSE06": 5.04, "HSE06": 4.9}, {"member": "polar orthorhombic (Pca2₁), (100)", "note": "A film that we count as having left this phase is 0.43 J/m² lower in r²SCAN+rVV10. Any faces with which it leaves its phase are passed over, so its faces needn't be those that it has at other thicknesses.", "r²SCAN+rVV10": 3.91, "one-shot HSE06": 5.15, "HSE06": 5.0}, {"member": "tetragonal (P4₂/nmc), (001)", "note": "It keeps its phase only while its symmetry is held.", "r²SCAN+rVV10": 3.59, "one-shot HSE06": 4.84, "HSE06": 4.67}, {"member": "tetragonal (P4₂/nmc), (110)", "note": "It keeps its phase only while its symmetry is held.", "r²SCAN+rVV10": 3.28, "one-shot HSE06": 4.49, "HSE06": 4.35}], "agreement": {"margin": 0.05, "all methods": {"on_each_member's_sign": {"agree": 12, "disagree": 0}, "on_each_pair's_order": {"agree": 58, "disagree": 0, "too_close_to_tell": 8}}, "one-shot HSE06 against r²SCAN+rVV10": {"on_each_member's_sign": {"agree": 12, "disagree": 0}, "on_each_pair's_order": {"agree": 58, "disagree": 0, "too_close_to_tell": 8}, "mean_difference": 1.21, "mean_absolute_difference_as_percent_of_the_mean_size": 31.1, "mean_absolute_difference_in_changes_between_members_as_percent_of_their_mean_size": 9.8}, "HSE06 against r²SCAN+rVV10": {"on_each_member's_sign": {"agree": 10, "disagree": 0}, "on_each_pair's_order": {"agree": 38, "disagree": 0, "too_close_to_tell": 7}, "mean_difference": 1.07, "mean_absolute_difference_as_percent_of_the_mean_size": 27.8, "mean_absolute_difference_in_changes_between_members_as_percent_of_their_mean_size": 8.2}}}, {"quantity": "the crystal's ionisation energy through the film's faces, as their mean, in eV", "methods_and_checks": ["Single points, in VASP unless another code is named, on r²SCAN+rVV10 structures that the learned potential PET-MAD searched, at 0 K with static nuclei. One-shot HSE06 is HSE06's energy and levels on r²SCAN+rVV10's orbitals, without self-consistency. The crystals' ionisation energies in HSE06, one-shot or self-consistent, against 9 from photoemission on oxides and GaN: 7% off on average (our mark is 10%), and 3 are too large in size; the changes between them are 71% off (mark 50%), and 24 of 27 go the right way. This missed our marks. A search with twice the effort, from another seed, found a lower form, by over 0.02 J/m², in 0 of 40 bare films that keep their phase. The largest gain was 0.00 J/m², or 0% of their mean surface energy. The records give the forms so found, but a film with no such start may have missed as much. One-shot gaps are wider than self-consistent ones by 10% in TiO2, 32% in CeO2, and within 5% of them in our other compounds that had both."], "members": [{"member": "antipolar orthorhombic (Pbca), (001)", "note": "A film that we count as having left this phase is 0.20 J/m² lower in r²SCAN+rVV10. Any faces with which it leaves its phase are passed over, so its faces needn't be those that it has at other thicknesses. It was cut through a plane of cations, which left at least one face grooved or stepped, with its outer plane only partly filled. Its layers here are equal groups of cations in order of their heights as cut, and one may span two planes.", "r²SCAN+rVV10": 7.67, "one-shot HSE06": 8.41}, {"member": "antipolar orthorhombic (Pbca), (010)", "note": "A film that we count as having left this phase is 0.18 J/m² lower in r²SCAN+rVV10. Any faces with which it leaves its phase are passed over, so its faces needn't be those that it has at other thicknesses.", "r²SCAN+rVV10": 8.12, "one-shot HSE06": 8.88}, {"member": "antipolar orthorhombic (Pbca), (100)", "note": "A film that we count as having left this phase is 0.19 J/m² lower in r²SCAN+rVV10. Any faces with which it leaves its phase are passed over, so its faces needn't be those that it has at other thicknesses.", "r²SCAN+rVV10": 7.91, "one-shot HSE06": 8.66, "HSE06": 8.69}, {"member": "monoclinic (P2₁/c), (001)", "r²SCAN+rVV10": 7.39, "one-shot HSE06": 8.12, "HSE06": 8.09}, {"member": "monoclinic (P2₁/c), (010)", "r²SCAN+rVV10": 8.11, "one-shot HSE06": 8.84, "HSE06": 8.84}, {"member": "monoclinic (P2₁/c), (100)", "r²SCAN+rVV10": 7.76, "one-shot HSE06": 8.49, "HSE06": 8.51}, {"member": "non-polar orthorhombic (Pbcn), (100)", "note": "A film that we count as having left this phase is 0.30 J/m² lower in r²SCAN+rVV10. ZrO2's free Pbcn crystal isn't quite a minimum in r²SCAN+rVV10. Any faces with which it leaves its phase are passed over, so its faces needn't be those that it has at other thicknesses.", "r²SCAN+rVV10": 7.9, "one-shot HSE06": 8.63, "HSE06": 8.63}, {"member": "polar orthorhombic (Pca2₁), (001)", "note": "It has left its phase, as it was cut, and its middle fits the monoclinic (P2₁/c) crystal."}, {"member": "polar orthorhombic (Pca2₁), (010)", "note": "A film that we count as having left this phase is 0.32 J/m² lower in r²SCAN+rVV10. Any faces with which it leaves its phase are passed over, so its faces needn't be those that it has at other thicknesses.", "r²SCAN+rVV10": 7.87, "one-shot HSE06": 8.61, "HSE06": 8.63}, {"member": "polar orthorhombic (Pca2₁), (100)", "note": "A film that we count as having left this phase is 0.43 J/m² lower in r²SCAN+rVV10. Any faces with which it leaves its phase are passed over, so its faces needn't be those that it has at other thicknesses.", "r²SCAN+rVV10": 7.47, "one-shot HSE06": 8.21, "HSE06": 8.21}, {"member": "tetragonal (P4₂/nmc), (001)", "note": "It keeps its phase only while its symmetry is held.", "r²SCAN+rVV10": 7.68, "one-shot HSE06": 8.41, "HSE06": 8.42}, {"member": "tetragonal (P4₂/nmc), (110)", "note": "It keeps its phase only while its symmetry is held.", "r²SCAN+rVV10": 7.85, "one-shot HSE06": 8.55, "HSE06": 8.53}], "agreement": {"margin": 0.05, "all methods": {"on_each_member's_sign": {"agree": 11, "disagree": 0}, "on_each_pair's_order": {"agree": 47, "disagree": 0, "too_close_to_tell": 8}}, "one-shot HSE06 against r²SCAN+rVV10": {"on_each_member's_sign": {"agree": 11, "disagree": 0}, "on_each_pair's_order": {"agree": 48, "disagree": 0, "too_close_to_tell": 7}, "mean_difference": 0.735, "mean_absolute_difference_as_percent_of_the_mean_size": 9.4, "mean_absolute_difference_in_changes_between_members_as_percent_of_their_mean_size": 5.9}, "HSE06 against r²SCAN+rVV10": {"on_each_member's_sign": {"agree": 9, "disagree": 0}, "on_each_pair's_order": {"agree": 30, "disagree": 0, "too_close_to_tell": 6}, "mean_difference": 0.734, "mean_absolute_difference_as_percent_of_the_mean_size": 9.5, "mean_absolute_difference_in_changes_between_members_as_percent_of_their_mean_size": 13.3}}}, {"quantity": "the mean surface stress, in N/m", "methods_and_checks": ["Single points, in VASP unless another code is named, on r²SCAN+rVV10 structures that the learned potential PET-MAD searched, at 0 K with static nuclei. One-shot HSE06 is HSE06's energy and levels on r²SCAN+rVV10's orbitals, without self-consistency. It hasn't been checked against measurements. A search with twice the effort, from another seed, found a lower form, by over 0.02 J/m², in 0 of 40 bare films that keep their phase. The largest gain was 0.00 J/m², or 0% of their mean surface energy. The records give the forms so found, but a film with no such start may have missed as much."], "members": [{"member": "antipolar orthorhombic (Pbca), (001)", "note": "A film that we count as having left this phase is 0.20 J/m² lower in r²SCAN+rVV10. Any faces with which it leaves its phase are passed over, so its faces needn't be those that it has at other thicknesses. It was cut through a plane of cations, which left at least one face grooved or stepped, with its outer plane only partly filled. Its layers here are equal groups of cations in order of their heights as cut, and one may span two planes.", "r²SCAN+rVV10": -1.11}, {"member": "antipolar orthorhombic (Pbca), (010)", "note": "A film that we count as having left this phase is 0.18 J/m² lower in r²SCAN+rVV10. Any faces with which it leaves its phase are passed over, so its faces needn't be those that it has at other thicknesses.", "r²SCAN+rVV10": -4.56}, {"member": "antipolar orthorhombic (Pbca), (100)", "note": "A film that we count as having left this phase is 0.19 J/m² lower in r²SCAN+rVV10. Any faces with which it leaves its phase are passed over, so its faces needn't be those that it has at other thicknesses.", "r²SCAN+rVV10": -1.64}, {"member": "monoclinic (P2₁/c), (001)", "r²SCAN+rVV10": -0.48}, {"member": "monoclinic (P2₁/c), (010)", "r²SCAN+rVV10": 5.55}, {"member": "monoclinic (P2₁/c), (100)", "r²SCAN+rVV10": -0.39}, {"member": "non-polar orthorhombic (Pbcn), (100)", "note": "A film that we count as having left this phase is 0.30 J/m² lower in r²SCAN+rVV10. ZrO2's free Pbcn crystal isn't quite a minimum in r²SCAN+rVV10. Any faces with which it leaves its phase are passed over, so its faces needn't be those that it has at other thicknesses.", "r²SCAN+rVV10": -2.56}, {"member": "polar orthorhombic (Pca2₁), (001)", "note": "It has left its phase, as it was cut, and its middle fits the monoclinic (P2₁/c) crystal."}, {"member": "polar orthorhombic (Pca2₁), (010)", "note": "A film that we count as having left this phase is 0.32 J/m² lower in r²SCAN+rVV10. Any faces with which it leaves its phase are passed over, so its faces needn't be those that it has at other thicknesses.", "r²SCAN+rVV10": -0.43}, {"member": "polar orthorhombic (Pca2₁), (100)", "note": "A film that we count as having left this phase is 0.43 J/m² lower in r²SCAN+rVV10. Any faces with which it leaves its phase are passed over, so its faces needn't be those that it has at other thicknesses.", "r²SCAN+rVV10": -3.26}, {"member": "tetragonal (P4₂/nmc), (001)", "note": "It keeps its phase only while its symmetry is held.", "r²SCAN+rVV10": 0.56}, {"member": "tetragonal (P4₂/nmc), (110)", "note": "It keeps its phase only while its symmetry is held.", "r²SCAN+rVV10": 5.16}]}, {"quantity": "the polar shift in the film's middle, as a percentage of the crystal's", "methods_and_checks": ["Single points, in VASP unless another code is named, on r²SCAN+rVV10 structures that the learned potential PET-MAD searched, at 0 K with static nuclei. One-shot HSE06 is HSE06's energy and levels on r²SCAN+rVV10's orbitals, without self-consistency. It hasn't been checked against measurements. A search with twice the effort, from another seed, found a lower form, by over 0.02 J/m², in 0 of 40 bare films that keep their phase. The largest gain was 0.00 J/m², or 0% of their mean surface energy. The records give the forms so found, but a film with no such start may have missed as much."], "members": [{"member": "polar orthorhombic (Pca2₁), (001)", "note": "It has left its phase, as it was cut, and its middle fits the monoclinic (P2₁/c) crystal."}, {"member": "polar orthorhombic (Pca2₁), (010)", "note": "A film that we count as having left this phase is 0.32 J/m² lower in r²SCAN+rVV10. Any faces with which it leaves its phase are passed over, so its faces needn't be those that it has at other thicknesses.", "r²SCAN+rVV10": 117.0}, {"member": "polar orthorhombic (Pca2₁), (100)", "note": "A film that we count as having left this phase is 0.43 J/m² lower in r²SCAN+rVV10. Any faces with which it leaves its phase are passed over, so its faces needn't be those that it has at other thicknesses.", "r²SCAN+rVV10": 77.0}]}]}